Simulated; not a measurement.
{"formula": "Li2O", "space_group": "Fm-3m", "property": "effective masses", "method": {"name": "r²SCAN without spin–orbit coupling or phonons, as the bare bands' conductivity masses, averaged over each edge's carriers at 300 K", "program": "The DFT code and BoltzTraP2 26.3.1", "known_error": "In our tests against HSE06 with spin–orbit coupling, r²SCAN's mean masses were 8% off for the electrons of 12 semiconductors and 13% off for the holes of nine, which were mostly too light."}, "notes": ["The distance to the next band is the least at one k-point, among the states within 0.1 eV of the edge.", "The remaining notes are on the crystal's structure and ground state.", "The gap in r²SCAN is typically 20 to 30% too narrow, by our tests."], "values": {"electron_mass_mₑ": 0.52, "electron_density_of_states_mass_mₑ": 1.1, "effective_density_of_conduction_states_at_300_K_per_cm3": 3e+19, "conduction_bottom_at": "X", "distance_to_the_next_conduction_band_eV": "over 5", "hole_mass_mₑ": 2.2, "hole_density_of_states_mass_mₑ": 7.1, "effective_density_of_valence_states_at_300_K_per_cm3": 4.8e+20, "valence_top_at": "Γ", "distance_to_the_next_valence_band_eV": 0.0}, "structure": {"cell": {"a": 4.573}, "sites": [["Li", "8c", 0.25, 0.25, 0.25], ["O", "4a", 0, 0, 0]], "relaxed_in": "r²SCAN", "starting_structure": "a calculated one from the Open Quantum Materials Database"}, "ground_state": {"method": "r²SCAN", "program": "dft", "energy_above_hull_meV_per_atom": 0, "magnetic_order": "none"}, "notes_on_the_results": {"notes": ["Electrons, whose edge lies at X: 0.52 mₑ in all directions. Their density-of-states mass, with all bands and valleys, is 1.12 mₑ. At the edge's own wavevector, the next band lies 9.23 eV higher. Among the states within 0.1 eV of the edge, that vertical distance falls to about 8.95 eV.", "Three bands meet at the valence top.", "The remaining notes are on the crystal's structure and ground state.", "The crystal's relaxation began in space group Pnnm with 6 atoms in the primitive cell, and ended within 0.03 Å of the higher symmetry of space group Fm-3m."]}, "run_times": {"this_property": ["r²SCAN single point with band energies, 7 runs (3 atoms, 7×7×7 k-mesh): from 3 s (bands at 1 k-point) to 5 s (bands at 320 k-points) on 4 vCPUs (AMD EPYC), summing to 28 s.", "BoltzTraP2, band interpolation and Boltzmann transport (3 atoms, 4 bands, 468 irreducible k-points): 75 s on 4 vCPUs (AMD EPYC).", "Together these used 6.9 vCPU-minutes."]}}